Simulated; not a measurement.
{"formula": "GeSe2", "space_group": "I-42d", "property": "a dopant's or impurity's charge states, levels and formation energy", "of": {"defect": "Li on Ge's site"}, "series": ["Guests on Ge's site in GeSe2 (I-42d)", "Li on Ge's site in different crystals"], "results": {"r²SCAN+rVV10": {"method": {"name": "r²SCAN+rVV10 supercell at one k-point, searched from several starting structures in PBEsol, corrected for its size, and set against HSE06's band edges, with the energies of the states that are stable or nearly so from a larger supercell of 96 atoms", "program": "VASP 6.6.1 for the supercells and the alignment of the band edges, and our DFT code for the host's permittivities, gap in HSE06 and competing phases, with our own scripts for the search, the relaxations and the size correction", "known_error": "As it's run here, against 16 measured levels of s and p elements on a site (12 in Si or Ge), this method was 0.09 eV off on average, or 7% of the gap (34% at worst), where guessing mid-gap is 31% off. That passed our mark. It gave no value for 2 more. The tests of the method as it's run here weren't blind: the calculation, and our rules for which values count, were refined after results on those cases had been seen, though nothing was fitted to them. Formation energies were checked only for 8 interstitial 3d metals in Si, and were 0.43 eV (16%) from measured ones on average, and mostly too low.", "formation_energies": "They are VASP's, all shifted by under 0.01 eV, which is our DFT code's difference from it on single points at a charge of −1, each with its own elements. That is because VASP's PAW files here are lighter."}, "values": {"host_band_gap_in_HSE06_eV": 2.38, "stable_charges": null, "transition_levels": [{"charges": "+3/+2", "above_valence_band_eV": 0.22, "below_conduction_band_eV": 2.15}, {"charges": "+2/+1", "above_valence_band_eV": 0.28, "below_conduction_band_eV": 2.1}, {"charges": "+1/0", "above_valence_band_eV": 0.61, "below_conduction_band_eV": 1.76}, {"charges": "0/-1", "above_valence_band_eV": 0.79, "below_conduction_band_eV": 1.58}, {"charges": "-1/-3", "above_valence_band_eV": null, "below_conduction_band_eV": null}], "formation_energy_with_fermi_level_at_valence_band_top_eV": {"+3": 0.92, "+2": 1.15, "+1": 1.42, "0": 2.03, "-1": 2.82, "-2": 4.62, "-3": null}, "formation_energy_with_fermi_level_in_mid_gap_eV": null, "growth_for_these_energies": {"favours_the_defect": "most", "chemical_potentials_from_elements_at_0_K_eV": {"Li": -2.22, "Ge": -0.9}, "in_equilibrium_with": ["elemental Se", "solid Li₂GeSe₃ (structure by analogy)"]}, "unpaired_electrons": {"+3": 0, "+2": 1, "+1": 0, "0": 1, "-1": 0, "-3": 0}}, "bader_charges": {"method": "Bader's partition of r²SCAN+rVV10's density in our DFT code, on VASP's structures and spins, in units of e. They are usually much smaller than formal charges.", "by_the_cell's_charge": {"+3": {"guest": 0.9, "atom_that_it_replaces": 1.01, "nearest_neighbours": [{"element": "Se", "count": 4, "mean_charge": -0.45, "in_the_perfect_crystal": -0.5}]}, "+2": {"guest": 0.89, "atom_that_it_replaces": 1.01, "nearest_neighbours": [{"element": "Se", "count": 4, "mean_charge": -0.51, "in_the_perfect_crystal": -0.5}]}, "+1": {"guest": 0.89, "atom_that_it_replaces": 1.01, "nearest_neighbours": [{"element": "Ge", "count": 1, "mean_charge": 1.0, "in_the_perfect_crystal": 1.01}, {"element": "Se", "count": 5, "mean_charge": -0.5, "in_the_perfect_crystal": -0.5}]}, "0": {"guest": 0.89, "atom_that_it_replaces": 1.01, "nearest_neighbours": [{"element": "Se", "count": 4, "mean_charge": -0.53, "in_the_perfect_crystal": -0.5}]}, "−1": {"guest": 0.88, "atom_that_it_replaces": 1.01, "nearest_neighbours": [{"element": "Se", "count": 4, "mean_charge": -0.61, "in_the_perfect_crystal": -0.5}]}, "−3": {"guest": 0.87, "atom_that_it_replaces": 1.01, "nearest_neighbours": [{"element": "Se", "count": 4, "mean_charge": -0.76, "in_the_perfect_crystal": -0.5}]}}}, "second_code": {"method": "Our DFT code repeated the stable states in r²SCAN+rVV10 as single points on VASP's structures and spins, with its own PAW files and its own energies of the elements. It then searched each for a lower electronic state, with the spin free and the atoms held. The structures, the band edges, any change in a larger supercell and any hydrogen-like estimate are taken from the first calculation, so those aren't checked.", "levels_above_valence_band": {"(+3/+2)": {"VASP_eV": 0.22, "dft_eV": 0.23, "difference_as_percent_of_the_gap": 0.1}, "(+2/+1)": {"VASP_eV": 0.28, "dft_eV": 0.27, "difference_as_percent_of_the_gap": -0.3}, "(+1/0)": {"VASP_eV": 0.61, "dft_eV": 0.61, "difference_as_percent_of_the_gap": 0.1}, "(0/−1)": {"VASP_eV": 0.79, "dft_eV": 0.79, "difference_as_percent_of_the_gap": -0.2}}, "search_by_charge": {"+3": "It found no state more than 0.05 eV lower.", "+2": "It found no state more than 0.05 eV lower.", "+1": "It found no state more than 0.05 eV lower.", "0": "It found no state more than 0.05 eV lower.", "−1": "It found no state more than 0.05 eV lower.", "−3": "It found no state more than 0.05 eV lower."}}, "g0w0": {"method": "Our DFT code ran G₀W₀ from r²SCAN, without spin–orbit coupling, on the host's own cell, with a k-mesh of 4×4×4, and on the defect's closed shells, with the supercell's 48 sites and one k-point. A closed shell's quasiparticle gives the level with the atoms held, and our own code corrects that for the cell's size, taking its charge as a point. VASP's energy of the relaxation that follows is added where an electron leaves, and subtracted where one arrives. A level that takes several electrons at once is the mean of its steps. These levels weren't converged in the cell's size or checked against measurements, and a d or f level can depend strongly on the functional from which G₀W₀ starts.", "host's_gap_eV": 2.7, "levels": {"(+3/+2)": {"r²SCAN+rVV10's_level_as_percent_of_HSE06's_gap": 9, "G₀W₀'s_level_above_its_valence_band_eV": 0.39, "as_percent_of_its_gap": 15, "steps": [{"from_charge": 3, "to_charge": 2, "G₀W₀'s_level_with_the_atoms_held_eV": 1.31, "r²SCAN+rVV10's_relaxation_energy_eV": 0.89, "change_in_a_larger_supercell_eV": -0.03}]}, "(+2/+1)": {"r²SCAN+rVV10's_level_as_percent_of_HSE06's_gap": 12, "G₀W₀'s_level_above_its_valence_band_eV": 0.39, "as_percent_of_its_gap": 14, "steps": [{"from_charge": 1, "to_charge": 2, "G₀W₀'s_level_with_the_atoms_held_eV": 0.06, "r²SCAN+rVV10's_relaxation_energy_eV": 0.29, "change_in_a_larger_supercell_eV": 0.03}]}, "(+1/0)": {"r²SCAN+rVV10's_level_as_percent_of_HSE06's_gap": 26, "G₀W₀'s_level_above_its_valence_band_eV": 0.85, "as_percent_of_its_gap": 32, "steps": [{"from_charge": 1, "to_charge": 0, "G₀W₀'s_level_with_the_atoms_held_eV": 1.92, "r²SCAN+rVV10's_relaxation_energy_eV": 0.98, "change_in_a_larger_supercell_eV": -0.09}]}, "(0/−1)": {"r²SCAN+rVV10's_level_as_percent_of_HSE06's_gap": 33, "G₀W₀'s_level_above_its_valence_band_eV": 0.9, "as_percent_of_its_gap": 33, "steps": [{"from_charge": -1, "to_charge": 0, "G₀W₀'s_level_with_the_atoms_held_eV": 0.67, "r²SCAN+rVV10's_relaxation_energy_eV": 0.3, "change_in_a_larger_supercell_eV": -0.07}]}}}}, "HSE06": {"method": {"name": "HSE06 supercell at one k-point, with the atoms relaxed from where r²SCAN+rVV10 left them after a search in PBEsol, and corrected for its size, with r²SCAN+rVV10's changes of energy in a larger supercell of 96 atoms", "program": "Our DFT code, after the semilocal runs in VASP 6.6.1, with our own scripts for the search, the relaxations and the size correction", "known_error": "As it's run here, against 18 measured levels of s and p elements on a site (13 in Si or Ge), this method was 0.08 eV off on average, or 9% of the gap (36% at worst), and mostly too high, where guessing mid-gap is 32% off. That passed our mark. The tests of the method as it's run here weren't blind: the calculation, and our rules for which values count, were refined after results on those cases had been seen, though nothing was fitted to them."}, "values": {"host_band_gap_eV": 2.45, "stable_charges": null, "transition_levels": [{"charges": "+3/+1", "above_valence_band_eV": 0.33, "below_conduction_band_eV": 2.12}, {"charges": "+1/0", "above_valence_band_eV": 0.76, "below_conduction_band_eV": 1.69}, {"charges": "0/-1", "above_valence_band_eV": 0.83, "below_conduction_band_eV": 1.62}, {"charges": "-1/-3", "above_valence_band_eV": null, "below_conduction_band_eV": null}]}}, "DD-RSH-CAM": {"method": {"name": "DD-RSH-CAM supercell at one k-point, with the atoms relaxed from where r²SCAN+rVV10 left them after a search in PBEsol, and corrected for its size, with r²SCAN+rVV10's changes of energy in a larger supercell of 96 atoms", "program": "Our DFT code, after the semilocal runs in VASP 6.6.1, with our own scripts for the search, the relaxations and the size correction", "known_error": "As it's run here, against 16 measured levels of s and p elements on a site (13 in Si or Ge), this method was 0.10 eV off on average, or 10% of the gap (42% at worst), and mostly too high, where guessing mid-gap is 31% off. That passed our mark. It gave no value for 2 more. The tests of the method as it's run here weren't blind: the calculation, and our rules for which values count, were refined after results on those cases had been seen, though nothing was fitted to them."}, "values": {"host_band_gap_eV": 2.85, "stable_charges": null, "transition_levels": [{"charges": "+3/+1", "above_valence_band_eV": 0.52, "below_conduction_band_eV": 2.33}, {"charges": "+1/0", "above_valence_band_eV": 0.95, "below_conduction_band_eV": 1.91}, {"charges": "0/-1", "above_valence_band_eV": 1.03, "below_conduction_band_eV": 1.82}, {"charges": "-1/-3", "above_valence_band_eV": null, "below_conduction_band_eV": null}]}}}, "explaining_quantities": {"about": "These are for the first supercell, and the charges that came out stable, except those whose energy is only an estimate. Each functional relaxes from the last one's structure, and stops once it's predicted to gain under 8 meV more (16 in r²SCAN, after its first step), so distances may be a few hundredths of an Å off its own minimum, or still the last one's. One k-point can split bonds that should be equal, by as much as 6% for a soft centre in a narrow gap, and so a splitting of that size doesn't show a real distortion. A guest's move off its site may be false too. Orbitals are Kohn–Sham ones at the supercell's one k-point, which misses the band edges, and count from that functional's own valence-band top with no correction for the cell's charge, so they aren't transition levels. The nearest atoms needn't all be bonded.", "host_band_edges_on_r²SCAN+rVV10's_structure_with_the_mean_potentials_aligned": {"r²SCAN+rVV10": {"valence_band_top_eV": 0.0, "conduction_band_bottom_eV": 1.8}, "HSE06": {"valence_band_top_eV": -0.28, "conduction_band_bottom_eV": 2.09}}, "host_static_permittivity_in_r²SCAN_principal_values": [9.4, 9.4, 10.5], "r²SCAN+rVV10": {"moments_and_shares": "within VASP's atomic spheres", "nearest_atoms_of_the_replaced_atom_Å": {"Se": [2.37, 2.37, 2.37, 2.37]}, "by_charge": {"+3": {"is_settled": false, "nearest_atoms_Å": {"Se": [2.59, 2.65, 2.67, 2.7]}, "guest_off_its_site_Å": 2.54, "largest_move_of_a_host_atom_Å": 1.04, "the_cell's_moment_μB": 0, "highest_filled_orbital": {"eV": -0.09, "percent_on_the_guest": 0}, "lowest_empty_orbital": {"eV": 1.42, "percent_on_the_guest": 0}}, "+2": {"is_settled": false, "nearest_atoms_Å": {"Se": [2.54, 2.58, 2.73, 2.73]}, "guest_off_its_site_Å": 2.55, "largest_move_of_a_host_atom_Å": 1.07, "the_cell's_moment_μB": 1, "moment_on_the_guest_μB": 0.0, "highest_filled_orbital": {"eV": -0.01, "percent_on_the_guest": 0}, "lowest_empty_orbital": {"eV": 0.83, "percent_on_the_guest": 0}}, "+1": {"is_settled": false, "nearest_atoms_Å": {"Se": [2.59, 2.59, 2.62, 3.12], "Ge": [3.05]}, "guest_off_its_site_Å": 2.15, "largest_move_of_a_host_atom_Å": 0.93, "the_cell's_moment_μB": 0, "highest_filled_orbital": {"eV": 0.26, "percent_on_the_guest": 0}, "lowest_empty_orbital": {"eV": 1.38, "percent_on_the_guest": 0}}, "0": {"is_settled": false, "nearest_atoms_Å": {"Se": [2.5, 2.58, 2.61, 2.64], "Ge": [3.06]}, "guest_off_its_site_Å": 2.12, "largest_move_of_a_host_atom_Å": 0.92, "the_cell's_moment_μB": 1, "moment_on_the_guest_μB": 0.0, "highest_filled_orbital": {"eV": 0.21, "percent_on_the_guest": 0}, "lowest_empty_orbital": {"eV": 0.82, "percent_on_the_guest": 0}}, "-1": {"is_settled": false, "nearest_atoms_Å": {"Se": [2.42, 2.51, 2.62, 2.69]}, "guest_off_its_site_Å": 1.8, "largest_move_of_a_host_atom_Å": 0.94, "the_cell's_moment_μB": 0, "highest_filled_orbital": {"eV": 0.27, "percent_on_the_guest": 0}, "lowest_empty_orbital": {"eV": 1.97, "percent_on_the_guest": 0}}, "-3": {"is_settled": false, "nearest_atoms_Å": {"Se": [2.49, 2.49, 2.49, 2.5]}, "guest_off_its_site_Å": 0.03, "largest_move_of_a_host_atom_Å": 0.24, "the_cell's_moment_μB": 0, "highest_filled_orbital": {"eV": 0.46, "percent_on_the_guest": 1}, "lowest_empty_orbital": {"eV": 2.18, "percent_on_the_guest": 0}}}}, "HSE06": {"moments_and_shares": "Hirshfeld's and Voronoi's, in our DFT code", "nearest_atoms_of_the_replaced_atom_Å": {"Se": [2.36, 2.36, 2.36, 2.36]}, "by_charge": {"+3": {"is_settled": false, "nearest_atoms_Å": {"Se": [2.58, 2.64, 2.67, 2.7]}, "guest_off_its_site_Å": 2.53, "largest_move_of_a_host_atom_Å": 1.03, "the_cell's_moment_μB": 0, "highest_filled_orbital": {"eV": -0.12, "percent_on_the_guest": 0}, "lowest_empty_orbital": {"eV": 2.14, "percent_on_the_guest": 1}}, "+1": {"is_settled": false, "nearest_atoms_Å": {"Se": [2.55, 2.62, 3.13], "Ge": [3.05]}, "guest_off_its_site_Å": 2.14, "largest_move_of_a_host_atom_Å": 0.95, "the_cell's_moment_μB": 0, "highest_filled_orbital": {"eV": 0.29, "percent_on_the_guest": 2}, "lowest_empty_orbital": {"eV": 2.07, "percent_on_the_guest": 1}}, "0": {"is_settled": false, "nearest_atoms_Å": {"Se": [2.49, 2.54, 2.61, 2.64], "Ge": [3.06]}, "guest_off_its_site_Å": 2.1, "largest_move_of_a_host_atom_Å": 0.93, "the_cell's_moment_μB": 1, "moment_on_the_guest_μB": 0.01, "highest_filled_orbital": {"eV": 0.24, "percent_on_the_guest": 2}, "lowest_empty_orbital": {"eV": 1.43, "percent_on_the_guest": 1}}, "-1": {"is_settled": false, "nearest_atoms_Å": {"Se": [2.4, 2.49, 2.62, 2.69]}, "guest_off_its_site_Å": 1.81, "largest_move_of_a_host_atom_Å": 0.91, "the_cell's_moment_μB": 0, "highest_filled_orbital": {"eV": 0.29, "percent_on_the_guest": 1}, "lowest_empty_orbital": {"eV": 2.65, "percent_on_the_guest": 1}}, "-3": {"is_settled": false, "nearest_atoms_Å": {"Se": [2.47, 2.48, 2.48, 2.48]}, "guest_off_its_site_Å": 0.02, "largest_move_of_a_host_atom_Å": 0.21, "the_cell's_moment_μB": 0, "highest_filled_orbital": {"eV": 0.48, "percent_on_the_guest": 4}, "lowest_empty_orbital": {"eV": 2.85, "percent_on_the_guest": 0}}}}, "DD-RSH-CAM": {"moments_and_shares": "Hirshfeld's and Voronoi's, in our DFT code", "nearest_atoms_of_the_replaced_atom_Å": {"Se": [2.36, 2.36, 2.36, 2.36]}, "by_charge": {"+3": {"is_settled": false, "nearest_atoms_Å": {"Se": [2.58, 2.64, 2.67, 2.7]}, "guest_off_its_site_Å": 2.54, "largest_move_of_a_host_atom_Å": 1.03, "the_cell's_moment_μB": 0, "highest_filled_orbital": {"eV": -0.1, "percent_on_the_guest": 0}, "lowest_empty_orbital": {"eV": 2.48, "percent_on_the_guest": 1}}, "+1": {"is_settled": false, "nearest_atoms_Å": {"Se": [2.54, 2.62, 3.14], "Ge": [3.05]}, "guest_off_its_site_Å": 2.14, "largest_move_of_a_host_atom_Å": 0.95, "the_cell's_moment_μB": 0, "highest_filled_orbital": {"eV": 0.33, "percent_on_the_guest": 2}, "lowest_empty_orbital": {"eV": 2.44, "percent_on_the_guest": 1}}, "0": {"is_settled": false, "nearest_atoms_Å": {"Se": [2.49, 2.54, 2.61, 2.64], "Ge": [3.06]}, "guest_off_its_site_Å": 2.09, "largest_move_of_a_host_atom_Å": 0.94, "the_cell's_moment_μB": 1, "moment_on_the_guest_μB": 0.01, "highest_filled_orbital": {"eV": 0.27, "percent_on_the_guest": 2}, "lowest_empty_orbital": {"eV": 1.79, "percent_on_the_guest": 1}}, "-1": {"is_settled": false, "nearest_atoms_Å": {"Se": [2.4, 2.49, 2.62, 2.69]}, "guest_off_its_site_Å": 1.81, "largest_move_of_a_host_atom_Å": 0.91, "the_cell's_moment_μB": 0, "highest_filled_orbital": {"eV": 0.32, "percent_on_the_guest": 2}, "lowest_empty_orbital": {"eV": 3.06, "percent_on_the_guest": 1}}, "-3": {"is_settled": false, "nearest_atoms_Å": {"Se": [2.47, 2.48, 2.48, 2.48]}, "guest_off_its_site_Å": 0.03, "largest_move_of_a_host_atom_Å": 0.22, "the_cell's_moment_μB": 0, "highest_filled_orbital": {"eV": 0.51, "percent_on_the_guest": 4}, "lowest_empty_orbital": {"eV": 3.27, "percent_on_the_guest": 0}}}}}, "structure": {"host": {"relaxed_in": "r²SCAN+rVV10", "relaxed_by": "our DFT code", "cell": {"a": 5.793, "c": 9.642}, "sites": [["Ge", "4a", 0, 0, 0], ["Se", "8d", 0.2477, 0.25, 0.125]], "starting_structure": "a calculated one from the Materials Project"}, "defect_in_r²SCAN+rVV10": {"supercell_vectors_Å": [[-11.586, 0.0, 0.0], [0.0, -11.586, 0.0], [-5.793, -5.793, 9.642]], "the_16_nearest_atoms_from_the_guest_by_charge_Å": {"+3, not settled": [["Se", -0.69, -0.89, 2.33], ["Se", 0.03, 2.65, 0.13], ["Se", -1.12, -0.28, -2.4], ["Se", 2.56, -0.76, -0.4], ["Se", 1.77, 2.42, 1.75], ["Ge", -2.21, -2.44, 1.27], ["Se", -0.69, -3.47, -0.21], ["Se", -2.71, 1.49, -2.26], ["Ge", 0.63, 0.73, -3.77], ["Se", -3.93, -1.06, 0.22], ["Se", 2.27, 2.13, -2.71], ["Ge", 1.14, -2.12, 3.35], ["Ge", 3.89, 0.77, -1.64], ["Ge", -1.83, 3.86, 1.22], ["Se", -3.31, 2.27, 2.18], ["Ge", 3.98, -2.27, 0.76]], "+2, not settled": [["Se", -0.25, 2.52, -0.13], ["Se", -0.68, -0.98, 2.29], ["Se", -1.12, -0.4, -2.45], ["Se", 2.57, -0.83, -0.42], ["Ge", -2.21, -2.52, 1.24], ["Se", 2.14, 2.25, 1.82], ["Se", -0.72, -3.55, -0.27], ["Se", -2.74, 1.35, -2.3], ["Ge", 0.65, 0.63, -3.78], ["Se", 2.26, 2.04, -2.71], ["Se", -3.94, -1.14, 0.19], ["Ge", 1.13, -2.25, 3.3], ["Ge", -1.88, 3.71, 1.04], ["Ge", 3.92, 0.69, -1.68], ["Se", -3.36, 2.19, 2.13], ["Ge", 3.96, -2.39, 0.69]], "+1, not settled": [["Se", -0.63, -2.51, 0.11], ["Se", 0.02, 1.12, 2.34], ["Se", 2.47, 0.78, -0.11], ["Se", 0.43, 0.21, -2.58], ["Ge", 1.46, 2.5, 0.94], ["Se", -2.93, 0.9, -0.56], ["Se", 2.05, -1.56, -2.58], ["Se", -2.36, -2.24, 1.74], ["Se", -0.13, 3.86, -0.24], ["Se", 2.75, -2.1, 2.15], ["Ge", 1.25, -3.69, 1.22], ["Ge", -1.3, -0.75, -4.0], ["Ge", -1.76, 2.3, 3.36], ["Se", -3.0, -2.08, -2.91], ["Ge", -4.4, -0.6, -1.7], ["Ge", -4.39, 2.32, 0.72]], "0, not settled": [["Se", -0.47, -2.45, -0.15], ["Se", 2.43, 0.86, -0.14], ["Se", -0.06, 1.19, 2.32], ["Se", 0.41, 0.33, -2.59], ["Ge", 1.39, 2.56, 0.93], ["Se", -3.02, 0.94, -0.55], ["Se", 2.02, -1.45, -2.6], ["Se", -0.18, 3.89, -0.29], ["Ge", 1.2, -3.58, 1.04], ["Se", -2.79, -2.13, 1.84], ["Se", 2.72, -2.05, 2.07], ["Ge", -1.35, -0.64, -3.99], ["Ge", -1.81, 2.38, 3.35], ["Se", -3.04, -1.99, -2.92], ["Ge", -4.48, -0.54, -1.72], ["Se", -0.2, -1.96, 4.47]], "-1, not settled": [["Se", -2.32, 0.61, 0.33], ["Se", 1.1, -2.26, 0.01], ["Se", 0.5, -0.13, 2.57], ["Se", 1.22, 0.43, -2.36], ["Ge", 2.65, -1.04, -1.09], ["Se", -1.32, -1.68, 2.45], ["Se", 1.01, 3.44, 0.3], ["Ge", -3.44, -0.89, -0.96], ["Se", -1.98, -2.41, -2.13], ["Se", 3.94, 0.51, 0.18], ["Ge", -0.53, 1.69, 3.82], ["Se", -1.96, 3.37, -2.07], ["Se", -1.86, 3.32, 2.66], ["Ge", 2.48, 2.11, -3.45], ["Se", -1.82, 0.56, -4.5], ["Ge", -3.36, 1.91, -3.31]], "-3, not settled": [["Se", 1.54, 1.62, 1.1], ["Se", -1.59, -1.57, 1.1], ["Se", 1.59, -1.56, -1.13], ["Se", -1.56, 1.56, -1.17], ["Ge", -0.22, -2.86, 2.31], ["Ge", 0.16, 2.87, 2.34], ["Ge", 2.86, -0.18, -2.35], ["Ge", -2.87, 0.19, -2.37], ["Se", 1.39, -1.46, 3.44], ["Se", 1.45, 1.4, -3.49], ["Se", -1.42, 1.45, 3.49], ["Se", -1.48, -1.43, -3.51], ["Se", 1.42, 4.34, -1.25], ["Se", 1.34, -4.37, 1.25], ["Se", 4.35, -1.45, 1.19], ["Se", 4.36, 1.38, -1.29]]}}}, "notes": {"on all the methods": ["Charges from +3 to −3 were calculated, in a supercell of 48 atoms whose images lie 11.6 Å apart. There, at one mean-value k-point, away from Γ, VASP relaxed 118 defect structures with PBEsol, and then, with r²SCAN+rVV10, the best at each charge that the defect held. A relaxation stops, often at its first step in the second functional, once it is predicted to gain under 4 meV more in the first or 8 meV in the second (16 after its first step), and that gain is counted. One that runs out of steps may have up to 50 meV left. The size correction (after Kumagai and Oba) uses a static permittivity of 9.4 to 10.5 by axis. Of the structures in PBEsol, 68 began from random distortions, at charges of +3, +2, +1, 0, −1, −2 and −3, and two of these came to no usable end. Where PBEsol left other forms near the best there, the lowest few were relaxed in r²SCAN+rVV10 too. Last, nine in PBEsol began from the best structure of a nearby charge. That stage, with its finds carried to nearby charges, lowered the first supercell's own state by 0.10 eV at +1, 0.07 eV at 0, 0.05 eV at −1 and 0.11 eV at −2. Since the first supercell's size can decide between close structures, six more of them, at charges of +1 and −1, were relaxed in r²SCAN+rVV10 in a larger one too. No clearly lower state came of that.", "Only the nearest neighbours are listed, so longer bonds may be left out.", "Every value leaves out spin–orbit coupling, which in r²SCAN+rVV10 narrows the host's gap by 0.06 eV (4%).", "The host was relaxed with its symmetry kept. On a coarser k-mesh that both codes took, VASP's gap with the supercell's PAW files differs from our DFT code's in HSE06 by +0.000 eV (+0.0%), and in DD-RSH-CAM by −0.019 eV (−0.7%).", "DD-RSH-CAM's share of exact exchange comes from the electronic permittivity in r²SCAN, and wasn't made self-consistent. Fitted to the screening in the random-phase approximation on r²SCAN's bands, its inverse range is 1.19 Å⁻¹.", "The search can still miss a lower structure. In 91 settled defects of a random sample, twelve further random starting structures at each charge that they held lowered the least energy at some Fermi level by over 0.1 eV in 11, in r²SCAN's first supercell. The median of those falls was 0.4 eV (17% of the gap), and the largest 1.9 eV. Counting unstable charges too, 27 of 424 states fell by over 0.1 eV. This record's values include no such further random structures.", "At a charge of +1, 0, −1 and −2, the stage with random starts replaced the search's earlier state, for a gain of under 0.5 eV. That earlier state may not have gone on to any larger supercell or hybrid, where it could be the lower. ", "To scale any error here, 0.1 eV is 4.2% of this crystal's gap in HSE06. The tests and other runs of ours that the methods' notes cite mostly used earlier builds of the programs."], "on r²SCAN+rVV10": ["Aligned by the mean electrostatic potential, HSE06's valence-band top lies 0.28 eV below r²SCAN+rVV10's, and its conduction-band bottom 0.29 eV above r²SCAN+rVV10's, whose gap is 1.80 eV with the supercell's settings. Unless it is said below, a deep level stays put while those edges move, so its depth changes by that edge's shift.", "With r²SCAN+rVV10, VASP also relaxed the states that are stable or nearly so in a larger supercell, of 96 atoms whose images lie 15.1 Å apart, and corrected them likewise. That changed their energies by +0.10 eV at +3, +0.07 eV at +2, +0.10 eV at +1, +0.02 eV at 0, −0.05 eV at −1, −0.10 eV at −2, −0.05 eV at −2 with the hole trapped, −0.02 eV at −2 with the hole trapped in another way and −0.06 eV at −3. The results include those changes, while the structures and the relaxation that follows a capture are the first cell's. Any other charge takes the change of the nearest one that was repeated without a trapped carrier. Counting from the valence-band top, the first cell alone gave (+3/+1) at 0.25 eV; (+1/0) at 0.70 eV; (0/−1) at 0.86 eV; (−1/−3) at 1.65 eV. Not all of that is settled.", "At a charge of −3, it has 4 Se at 2.49 Å, where Ge had 4 Se at 2.37 Å. At a charge of −1, it has 4 Se at 2.42 to 2.69 Å, where Ge had 4 Se at 2.37 Å (of which 1 Se is now 3.25 Å away), and lies 1.8 Å off the site, and 2 Se atoms have moved 0.8 to 0.9 Å towards the defect's site, and two Se have formed a bond of 2.39 Å. At a charge of 0, with one unpaired electron and 81% of the atoms' spin on two Se, it has 4 Se at 2.50 to 2.64 Å, where Ge had 4 Se at 2.37 Å (of which 1 Se is now 3.59 Å away), and lies 2.1 Å off the site, and 2 Se atoms have moved 0.8 to 0.9 Å towards the defect's site, and two Se have formed a bond of 2.40 Å. At a charge of +1, it has 5 Se at 2.59 to 3.12 Å and 1 Ge at 3.05 Å, where Ge had 4 Se at 2.37 Å (of which 1 Se is now 3.64 Å away), and lies 2.1 Å off the site, and 4 Se atoms have moved 0.7 to 0.9 Å off their sites, and two Se have formed a bond of 2.39 Å. At a charge of +2, with one unpaired electron and 80% of the atoms' spin on two Se, it has 4 Se at 2.54 to 2.73 Å, where Ge had 4 Se at 2.37 Å (of which 2 Se are now 3.83 to 4.11 Å away), and lies 2.6 Å off the site, and 2 Se atoms have moved 0.8 to 1.1 Å off their sites, and two Se have formed a bond of 2.37 Å.", "The following capture's numbers are only for information, and aren't settled, since the energy of one of its two charges isn't. At a charge of −3 the defect can capture a hole from the valence-band top, which frees 1.51 eV. The atoms then move, by 6.3 amu^½ Å in mass-weighted distance, and give 0.17 eV to phonons, so the emission peaks at 1.33 eV. Of that relaxation, 0.09 eV is the correction for the cell's size, mostly for the ions' polarisation beyond it. The motion and its forces are only those within the cell. By the forces that set off that motion, the phonons' mean energy is 23 meV, and so the Huang–Rhys factor is 7.4. That makes the band 0.15 eV wide at half its height in the cold, and 0.23 eV at 300 K. The two states' parabolas cross 2.6 eV up, which is the classical barrier to capture without light. Any error in HSE06's gap passes into these energies. This capture is at the level (−2/−3), 1.51 eV above the valence-band top and 0.87 eV below the conduction-band bottom. That isn't among the levels above, since the state at a charge of −2 misses being stable by 0.14 eV where it comes nearest. In that state, with one unpaired electron and 57% of the atoms' spin on two Se, it has 4 Se at 2.45 to 2.53 Å, where Ge had 4 Se at 2.37 Å, and lies 0.4 Å off the site.", "At a charge of +3 and +2 even the tetrahedra far from the defect turn, though they keep their bonds, so the energy there depends more than usual on the cell's size. At a charge of −3 the search's last stage found a form 0.3 eV lower in PBEsol. It isn't counted, since it moved atoms too far out for this cell, may have distorted the crystal as a whole, or didn't settle in r²SCAN+rVV10, so such a state isn't ruled out, and the energy and levels at that charge may be off by as much. That near the valence-band top, and at so high a charge, (+3/+2) and (+2/+1) may not lie in the gap at all, given the error of the correction for the cell's size.", "At a charge of −3 a lower form was found that couldn't be counted, so its energy and levels aren't settled. That charge may be the lowest in mid-gap, so the energy there isn't settled.", "These numbers aren't settled, and are only for information. The charges that came out stable are +3, +2, +1, 0, −1 and −3. With the Fermi level at the valence-band top, the formation energy came out at 6.12 eV at a charge of −3. Counted from the valence-band top, the runs put the level (−1/−3) at 1.65 eV. In mid-gap the formation energy came out at 1.63 eV.", "The size correction reaches 1.9 eV in the first supercell, so the energy at a charge of −3 is less sure. The level (+3/+2) lies inside r²SCAN's own valence band, and would leave the gap if it moved with that edge to HSE06's. The level (+2/+1) lies inside r²SCAN's own valence band, and would leave the gap if it moved with that edge to HSE06's. The charges +2 and 0 are stable by 0.09 eV at most, which is within this method's error, so they may not all be stable. Its structure at a charge of +3 isn't described here, and may differ by bonds that are broken or made.", "The chemical potentials rest on energies at 0 K in r²SCAN+rVV10, by our DFT code, of the elements, the host and any competing phases, each relaxed within its symmetry and searched for lower magnetic states in small cells. Those phases were picked from lists of known and predicted crystals by earlier calculations and learned potentials' estimates, so one may have been missed. Unmeasured cells that seem to be only the host with a little of the guest weren't counted.", "The potentials depend on a compound of which our lists have no measured structure. If it isn't really so stable, the defect would usually cost less.", "At a charge of 0, +1 and +2 it has moved so far that it is really an interstitial beside a vacancy.", "This Li has no valence electron left to give once the defect's charge is −3, so at −1 and +1 the further holes are on the host's atoms."], "on HSE06": ["Our DFT code then relaxed the perfect cell and nine of the defect's structures in HSE06, on the same lattice but without dispersion forces. The perfect cell's atoms moved by up to 0.02 Å, which gained 0.05 eV, and the defect's structures were given the same moves beforehand. The valence-band top and the gap of 2.44 eV are HSE06's by our DFT code for the crystal's own cell, whose atoms were relaxed likewise, but on a k-mesh and with its symmetry kept. That widened the gap by 0.07 eV.", "The study in r²SCAN has these doubts. At a charge of −3 a lower form was found that couldn't be counted, so its energy and levels aren't settled. That charge may be the lowest in mid-gap, so the energy there isn't settled. The hybrid started only from its structures, so a level beside a charge of −3 isn't settled here either.", "At each structure's end our DFT code searched for a lower electronic state, with the net spin free. The atoms were held in that search, so it can miss a state that is lower only once they have moved. For the states that count it found none more than 0.03 eV lower.", "With r²SCAN+rVV10, VASP also relaxed the states that are stable or nearly so in a larger supercell, of 96 atoms whose images lie 15.1 Å apart, and corrected them likewise. That changed their energies by +0.10 eV at +3, +0.07 eV at +2, +0.10 eV at +1, +0.02 eV at 0, −0.05 eV at −1, −0.10 eV at −2 and −0.06 eV at −3. HSE06 wasn't run in that cell, and its energies at those charges are given the same changes. Any other charge takes the change of the nearest one that was repeated without a trapped carrier. Where its own hole is spread and not trapped, that state takes the change of the one without it.", "As the Fermi level rises through the gap, the defect's charge seems to go from +3 to +1, then 0, then −1, then −3. (+3/+1) lies 0.33 eV above the valence-band top and 2.12 eV below the conduction-band bottom. It takes more than one electron at once, but there the charge +2 lies 0.07 eV higher, so near that a negative U isn't shown. (+1/0) lies 0.76 eV above the valence-band top and 1.69 eV below the conduction-band bottom. (0/−1) lies 0.83 eV above the valence-band top and 1.62 eV below the conduction-band bottom. (−1/−3) isn't settled, and came out 1.83 eV above the valence-band top and 0.62 eV below the conduction-band bottom. It takes more than one electron at once (negative U), and there the charge −2 lies 0.21 eV higher.", "Counting from the valence-band top, the study from r²SCAN+rVV10's energies, in HSE06's gap of 2.38 eV on r²SCAN's structure, has (+3/+2) at 0.22 eV; (+2/+1) at 0.27 eV; (+1/0) at 0.61 eV; (0/−1) at 0.79 eV; (−1/−3) at 1.65 eV. Not all of that study's levels are settled.", "At a charge of −3, it has 4 Se at 2.48 Å, where Ge had 4 Se at 2.36 Å. At a charge of −1, it has 4 Se at 2.40 to 2.69 Å, where Ge had 4 Se at 2.36 Å (of which 1 Se is now 3.29 Å away), and lies 1.8 Å off the site, and 2 Se atoms have moved 0.8 to 0.9 Å towards the defect's site, and two Se have formed a bond of 2.37 Å. At a charge of 0, with one unpaired electron and 80% of the atoms' spin on two Se, it has 4 Se at 2.49 to 2.64 Å, where Ge had 4 Se at 2.36 Å (of which 1 Se is now 3.57 Å away), and lies 2.1 Å off the site, and 2 Se atoms have moved 0.8 to 0.9 Å towards the defect's site, and two Se have formed a bond of 2.36 Å. At a charge of +1, it has 4 Se at 2.55 to 2.62 Å and 1 Ge at 3.05 Å, where Ge had 4 Se at 2.36 Å (of which 1 Se is now 3.62 Å away), and lies 2.1 Å off the site, and 4 Se atoms have moved 0.7 to 1.0 Å off their sites, and two Se have formed a bond of 2.36 Å. At a charge of +3, it has 4 Se at 2.58 to 2.70 Å, where Ge had 4 Se at 2.36 Å (of which 2 Se are now 3.84 to 4.11 Å away), and lies 2.5 Å off the site, and 5 Se atoms have moved 0.8 to 1.0 Å off their sites, and two Se have formed a bond of 2.35 Å.", "The defect's own relaxation in HSE06 gained 0.04 eV at +3, 0.04 eV at +2, 0.03 eV at +1, 0.03 eV at 0, 0.03 eV at −1, 0.13 eV at −2 and 0.02 eV at −3.", "The following capture's numbers are only for information, and aren't settled, since one of its two states isn't counted as stable. At a charge of −3 the defect can capture a hole from the valence-band top, which frees 1.62 eV. Its luminescence isn't settled, since in one parabola the forces would account for under half of the relaxation within the cell (as where a bond forms or breaks, or more rarely where one k-point sets the two states' unlike orientations apart in energy), so these numbers are only for information. The atoms then move, by 9.4 amu^½ Å in mass-weighted distance, and give 0.36 eV to phonons, so the emission peaks at 1.26 eV. Of that relaxation, 0.11 eV is the correction for the cell's size, mostly for the ions' polarisation beyond it. The motion and its forces are only those within the cell. By the forces that set off that motion, the phonons' mean energy is 16 meV, and so the Huang–Rhys factor is 22. That makes the band 0.18 eV wide at half its height in the cold, and 0.33 eV at 300 K. The two states' parabolas cross 1.1 eV up, which is the classical barrier to capture without light. Any error in HSE06's gap passes into these energies. This capture is at the level (−2/−3), 1.62 eV above the valence-band top and 0.83 eV below the conduction-band bottom. That isn't among the levels above, since the state at a charge of −2 misses being stable by 0.21 eV where it comes nearest. In that state, with one unpaired electron and 83% of the atoms' spin on two Se, it has 4 Se at 2.40 to 2.50 Å, where Ge had 4 Se at 2.36 Å, and lies 0.6 Å off the site.", "At a charge of +3 even the tetrahedra far from the defect turn, though they keep their bonds, so the energy there depends more than usual on the cell's size. At a charge of −3 the search's last stage found a form 0.3 eV lower in PBEsol. It isn't counted, since it moved atoms too far out for this cell, may have distorted the crystal as a whole, or didn't settle in r²SCAN+rVV10, so such a state isn't ruled out, and the energy and levels at that charge may be off by as much.", "The charge 0 is stable by only 0.03 eV, which is within this method's error, so it may not be stable at all. HSE06 often makes so wide a gap too narrow, by a few tenths of an eV or, in the widest, by over 2 eV, so levels may lie further from one edge or both than is given, and one just inside the true gap may be missed.", "The search can miss holes that are trapped on separate anions, and the hybrid was given a further start for them only where its notes say so, on one choice of atoms. So a state with several holes may lie lower than any here, by some tenths of an eV or more, which would move or add levels on the valence band's side.", "At a charge of 0, +1 and +3 it has moved so far that it is really an interstitial beside a vacancy.", "This Li has no valence electron left to give once the defect's charge is −3, so at −1, +1 and +3 the further holes are on the host's atoms."], "on DD-RSH-CAM": ["Our DFT code then relaxed the perfect cell and nine of the defect's structures in DD-RSH-CAM, on the same lattice but without dispersion forces. The perfect cell's atoms moved by up to 0.02 Å, which gained 0.07 eV, and the defect's structures were given the same moves beforehand. The valence-band top and the gap of 2.85 eV are DD-RSH-CAM's by our DFT code for the crystal's own cell, whose atoms were relaxed likewise, but on a k-mesh and with its symmetry kept. That widened the gap by 0.09 eV. DD-RSH-CAM's share of exact exchange falls from 100% at short range to 14% at long range, which is the inverse of the crystal's electronic permittivity, and is half way between at 0.4 Å.", "The study in r²SCAN has these doubts. At a charge of −3 a lower form was found that couldn't be counted, so its energy and levels aren't settled. That charge may be the lowest in mid-gap, so the energy there isn't settled. The hybrid started only from its structures, so a level beside a charge of −3 isn't settled here either.", "At each structure's end our DFT code searched for a lower electronic state, with the net spin free. The atoms were held in that search, so it can miss a state that is lower only once they have moved. For the states that count it found none more than 0.03 eV lower.", "With r²SCAN+rVV10, VASP also relaxed the states that are stable or nearly so in a larger supercell, of 96 atoms whose images lie 15.1 Å apart, and corrected them likewise. That changed their energies by +0.10 eV at +3, +0.07 eV at +2, +0.10 eV at +1, +0.02 eV at 0, −0.05 eV at −1, −0.10 eV at −2 and −0.06 eV at −3. DD-RSH-CAM wasn't run in that cell, and its energies at those charges are given the same changes. Any other charge takes the change of the nearest one that was repeated without a trapped carrier. Where its own hole is spread and not trapped, that state takes the change of the one without it.", "As the Fermi level rises through the gap, the defect's charge seems to go from +3 to +1, then 0, then −1, then −3. (+3/+1) lies 0.52 eV above the valence-band top and 2.33 eV below the conduction-band bottom. It takes more than one electron at once (negative U), and there the charge −2 lies 0.20 eV higher.", "Counting from the valence-band top, the study from r²SCAN+rVV10's energies, in HSE06's gap of 2.4 eV, has (+3/+2) at 0.22 eV; (+2/+1) at 0.27 eV; (+1/0) at 0.61 eV; (0/−1) at 0.79 eV; (−1/−3) at 1.65 eV. That puts (+3/+2) 2.15 eV, (+2/+1) 2.10 eV, (+1/0) 1.76 eV, (0/−1) 1.58 eV and (−1/−3) 0.72 eV below HSE06's conduction-band bottom. Not all of that study's levels are settled.", "At a charge of −3, it has 4 Se at 2.48 Å, where Ge had 4 Se at 2.36 Å. At a charge of −1, it has 4 Se at 2.40 to 2.69 Å, where Ge had 4 Se at 2.36 Å (of which 1 Se is now 3.30 Å away), and lies 1.8 Å off the site, and 2 Se atoms have moved 0.8 to 0.9 Å towards the defect's site, and two Se have formed a bond of 2.36 Å. At a charge of 0, with one unpaired electron and 81% of the atoms' spin on two Se, it has 4 Se at 2.49 to 2.64 Å, where Ge had 4 Se at 2.36 Å (of which 1 Se is now 3.57 Å away), and lies 2.1 Å off the site, and 2 Se atoms have moved 0.8 to 0.9 Å towards the defect's site, and two Se have formed a bond of 2.35 Å. At a charge of +1, it has 4 Se at 2.54 to 2.62 Å and 1 Ge at 3.05 Å, where Ge had 4 Se at 2.36 Å (of which 1 Se is now 3.62 Å away), and lies 2.1 Å off the site, and 4 Se atoms have moved 0.7 to 1.0 Å off their sites, and two Se have formed a bond of 2.35 Å. At a charge of +3, it has 4 Se at 2.58 to 2.70 Å, where Ge had 4 Se at 2.36 Å (of which 2 Se are now 3.84 to 4.11 Å away), and lies 2.5 Å off the site, and 5 Se atoms have moved 0.8 to 1.0 Å off their sites, and two Se have formed a bond of 2.35 Å.", "The defect's own relaxation in DD-RSH-CAM gained 0.04 eV at +3, 0.04 eV at +2, 0.03 eV at +1, 0.03 eV at 0, 0.03 eV at −1, 0.14 eV at −2 and 0.02 eV at −3.", "Of that relaxation, 0.06 eV is the correction for the cell's size, mostly for the ions' polarisation beyond it. The motion and its forces are only those within the cell. By the forces that set off that motion, the phonons' mean energy is 23 meV, and so the Huang–Rhys factor is 28. That makes the band 0.28 eV wide at half its height in the cold, and 0.44 eV at 300 K. The two states' parabolas cross 0.55 eV up, which is the classical barrier to capture without light. Any error in DD-RSH-CAM's gap passes into these energies. Stiff modes rule the phonons' mean energy, so the Huang–Rhys factor is a lower bound. This hybrid's light, as it's calculated here, wasn't checked against measurement.", "At a charge of +3 even the tetrahedra far from the defect turn, though they keep their bonds, so the energy there depends more than usual on the cell's size. At a charge of −3 the search's last stage found a form 0.3 eV lower in PBEsol. It isn't counted, since it moved atoms too far out for this cell, may have distorted the crystal as a whole, or didn't settle in r²SCAN+rVV10, so such a state isn't ruled out, and the energy and levels at that charge may be off by as much.", "The charge 0 is stable by only 0.04 eV, which is within this method's error, so it may not be stable at all.", "The search can miss holes that are trapped on separate anions, and the hybrid was given a further start for them only where its notes say so, on one choice of atoms. So a state with several holes may lie lower than any here, by some tenths of an eV or more, which would move or add levels on the valence band's side.", "At a charge of 0, +1 and +3 it has moved so far that it is really an interstitial beside a vacancy.", "This Li has no valence electron left to give once the defect's charge is −3, so at −1, +1 and +3 the further holes are on the host's atoms."]}, "run_times": ["HSE06 single point, with a search for lower states, in our DFT code, 2 runs (48 atoms): 244 to 543 s each on 8 vCPUs (AMD EPYC).", "HSE06 relaxation, with a search for lower states, in our DFT code, 11 runs (48 atoms): 130 to 1,739 s each on 8 vCPUs (AMD EPYC, Intel Xeon).", "HSE06 band edges of the host in our DFT code (6 atoms): 10 s on 16 vCPUs (AMD EPYC).", "HSE06 relaxation of the host's own cell in our DFT code (6 atoms): 11 s on 8 vCPUs (AMD EPYC).", "HSE06 band edges of the host in our DFT code (6 atoms): 81 s on 8 vCPUs (Intel Xeon).", "DD-RSH-CAM single point, with a search for lower states, in our DFT code, 2 runs (48 atoms): 184 to 246 s each on 8 vCPUs (AMD EPYC).", "DD-RSH-CAM relaxation, with a search for lower states, in our DFT code, 12 runs (48 atoms): 275 to 1,677 s each on 8 vCPUs (AMD EPYC, Intel Xeon).", "DD-RSH-CAM band edges of the host in our DFT code (6 atoms): 13 s on 16 vCPUs (AMD EPYC).", "DD-RSH-CAM relaxation of the host's own cell in our DFT code (6 atoms): 17 s on 8 vCPUs (AMD EPYC).", "DD-RSH-CAM band edges of the host in our DFT code (6 atoms): 32 s on 8 vCPUs (Intel Xeon).", "HSE06 single point of a reference in our DFT code, 2 runs (1 to 2 atoms): 7 to 16 s each on 8 vCPUs (AMD EPYC).", "r²SCAN+rVV10 single point, with a search for lower states, in our DFT code, 7 runs (48 atoms): 45 to 397 s each on 8 vCPUs (AMD EPYC, Intel Xeon).", "r²SCAN+rVV10 single point of a reference in our DFT code, 2 runs (1 to 2 atoms): 3 to 7 s each on 8 vCPUs (AMD EPYC, Intel Xeon).", "G₀W₀ of the host in our DFT code (6 atoms): 13 s on 16 vCPUs (AMD EPYC).", "G₀W₀ of a doped supercell in our DFT code, 4 runs (48 atoms): 62 to 198 s each on 16 vCPUs (Intel Xeon)."]}